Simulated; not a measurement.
{"formula": "Ta2VMn", "space_group": "P4/mmm", "property": "altermagnetism and spin splitting", "method": {"name": "r²SCAN", "program": "dft", "known_error": "Its classing of a given order agreed with a second analysis for all 137 antiferromagnets in our tests, so it is as sure as the calculated order and structure."}, "notes": ["In the calculated order, spins are opposed in all of the V–V pairs at 3.08 Å and in none at 4.35 Å. The real crystal's pattern can be another.", "The values leave out spin–orbit coupling.", "The remaining notes are on the crystal's structure and ground state.", "r²SCAN can give a metal moments that are too large, or that the real one lacks, and can choose the wrong order."], "structure": {"cell": {"a": 3.077, "c": 6.344}, "sites": [["Ta", "2g", 0, 0, 0.262], ["V", "1c", 0.5, 0.5, 0], ["Mn", "1d", 0.5, 0.5, 0.5]], "relaxed_in": "r²SCAN", "starting_structure": "a calculated one from the Alexandria database"}, "values": {"is_altermagnet": false, "largest_spin_moment_within_a_sphere_μB": 0.91}, "ground_state": {"method": "r²SCAN", "program": "dft", "energy_above_hull_meV_per_atom": 82, "magnetic_order": "antiferromagnetic"}, "notes_on_the_results": {"notes": ["It isn't an altermagnet, since a translation takes one spin's atoms to the other's, which makes the two spins' bands the same at every k-point. None of the orders that were searched is one."]}}